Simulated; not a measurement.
{"step": "SiIN(C(CH3)(NCH3))(CH3)* → Me-amd* + SiI*", "abbreviations": {"Me-amd": "N,N'-dimethylacetamidinate, C4H9N2"}, "face": "NiSi(111)", "about": "Part of a network of reactions for the thermal atomic layer deposition of NiSi on itself. The slab was cut from the crystal at rev-vdW-DF2's lattice (a = 5.156, b = 3.364, c = 5.600 Å), and is 8.2 Å thick, with its lowest 57% of atoms held and Ni and Si outermost. In rev-vdW-DF2 it had the lowest surface energy, by only 1 to 3%, of 39 endings of 9 low-index faces that aren't polar, each in its smallest cell, at chemical potentials midway between those of the film's equilibria with its two neighbouring solids. In rev-vdW-DF2's tests of this slab with Cl, CO and an adatom, a finer k-mesh than the energies' moved an energy of adsorption by up to 0.01 eV (0.8%), a wider cell (where the site was the same) by 0.009 eV (0.7%), and more held layers by 0.03 eV (2.3%), where the percentages are of those energies' mean size.", "method": "Plane-wave PAW DFT in our DFT code. rev-vdW-DF2 made the structures and vibrations, from starts that learned potentials proposed, and r²SCAN+rVV10, optB88-vdW and RPBE are single points on those structures. optB88-vdW is close kin to rev-vdW-DF2, so their agreement shows little, and RPBE has no dispersion, so it binds large fragments too weakly. A star marks what is adsorbed. Each fragment is alone in its cell on a clean face, where a film that grows is crowded and rough. Energies are electronic, with no zero-point energy unless they say so. The slab is Ni42Si48, with its lowest 51 atoms held, in a cell of 1.16 nm² by 25 Å, with a dipole correction. Its k-mesh is 2×2 shifted for structures and 3×3 shifted for energies, which are extrapolated from a Gaussian smearing of 0.2 eV. Each energy had a search for lower electronic states. rev-vdW-DF2's also tested for a magnet, and the other methods have spin only where it found one. Wavenumbers are with the slab held still, so by the reduced mass the stretch of a bond to one of its atoms is too low, by up to about half where that atom is much the lighter. Reactants and products are each at their lowest found, and apart, from runs that aren't among those timed here. Atoms count as bonded within 1.22 times the sum of their covalent radii plus 0.1 Å, and hollows of different stacking aren't told apart.", "search": "The learned potential PET-MAD began 18 scans and 40 guesses with the bonds half made, and refined the lowest, which it also tried at 24 other places. Another learned potential climbed from 32 copies of the lowest tops. DFT tried 3 of the lowest paths, and a lower one may exist. Moves between sites and conformers are taken to be faster than the step. One calculator jumped between all these structures, which is the likely cause of any warning on its trajectory's energy.", "known_errors": ["Against 15 barriers of small molecules on Ru, Rh, Ir and NiAl, derived from measurements (three are those of functionals that match molecular beams, one of them RPBE), the mean absolute error was 0.41 eV (46% of the mean size) in rev-vdW-DF2, 0.50 (55%) in r²SCAN+rVV10, 0.35 (39%) in optB88-vdW and 0.16 (18%) in RPBE. On average rev-vdW-DF2 put the 7 from the gas 0.56 eV (77%) too low, the 5 splittings on the surface 0.29 eV (31%) too low and the 3 recombinations 0.28 eV (22%) too high. In rev-vdW-DF2, 29 differences between them of over 0.2 eV (0.87 on average) were 58% off, and 86% had the right sign. So rev-vdW-DF2 missed our pass mark (0.2 eV and 25%, with differences under 50% off and 85% right in sign). RPBE met it. Trends between faces are barely tested. No measured case had a halogen, a precursor or a large ligand, or was on Mo or a silicide.", "A random 162 steps were searched again on PET-MAD alone, about three times as hard and from another seed. In rev-vdW-DF2 its top was over 0.1 eV lower (about 14% of a typical barrier) in 24, and that much higher in 11. Only 10 of the lower ones were converged saddles that lead to the products, and those were at most 0.5 eV lower.", "As a test of the program alone, VASP made r²SCAN+rVV10 single points on the same structures for 1099 steps of smaller fragments without spin. Its barriers differed from our DFT code's by a mean 0.004 eV (0.6% of their mean size), and by at most 0.03."], "outcome": "The top is a saddle that was converged on DFT's forces, with a negative curvature along its mode. DFT relaxations from its two sides gave the structures before and after it. Those could stop at 0.05 eV/Å, so either may be a shelf and no true minimum.", "reaction_energy_eV": {"rev-vdW-DF2": -0.85, "r²SCAN+rVV10": -1.02, "optB88-vdW": -0.82, "RPBE": -0.88, "range": "0.20 eV, 22% of their mean size (0.20 eV without RPBE)", "signs": "agree"}, "in_rev-vdW-DF2": {"apart": {"SiIN(C(CH3)(NCH3))(CH3)*": "N to 1 Si; Si to 1 Ni and 3 Si", "Me-amd*": "N to 1 Si (×2)", "SiI*": "Si to 2 Ni and 3 Si"}, "along_the_path": {"before": {"eV_against_the_top_on_the_structures_mesh": -0.35, "parting_N11–Si16_Å": 1.89, "bonded": "N to 1 Si; Si to 1 Ni and 3 Si"}, "top": {"eV_against_the_top_on_the_structures_mesh": 0.0, "parting_N11–Si16_Å": 2.27, "bonded": "N to 1 Si (×2); Si to 1 Ni and 3 Si"}, "after": {"eV_against_the_top_on_the_structures_mesh": -0.3, "parting_N11–Si16_Å": 3.2, "bonded": "N to 1 Si (×2); Si to 1 Ni and 2 Si"}}, "at_the_top": {"bonds_to_the_slab_Å": {"N5–Si(s)": [1.86], "N11–Si(s)": [2.12], "Si16–Ni(s)": [2.19], "Si16–Si(s)": [2.34, 2.66, 2.79]}, "own_bonds_Å": {"C1–N5": 1.48, "N5–C6": 1.34, "C6–C7": 1.5, "C6–N11": 1.36, "N11–C12": 1.48, "N11–Si16": 2.27, "Si16–I17": 2.56}, "bader_charge_e": -0.59, "bader_charges_e": {"C1": 0.3, "N5": -1.39, "C6": 0.97, "C7": 0.02, "N11": -1.29, "C12": 0.27, "Si16": 0.67, "I17": -0.47}, "work_function_eV": {"clean": 4.92, "with_it": 3.81}, "d_band_centre_of_the_bonded_atoms_when_clean_eV": -2.02, "largest_move_of_a_slab_atom_Å": 0.95, "wavenumbers_cm-1": "124i 26 42 69 81 98 110 150 174 207 224 251 264 292 321 348 375 381 449 510 544 597 807 926 996 1014 1084 1089 1096 1114 1138 1315 1348 1360 1397 1410 1421 1431 1443 1449 1460 1473 2924 2934 2942 2994 3007 3022 3025 3027 3074", "structure_Å": "C1 0.00 0.00 2.60; H2 0.59 0.71 2.01; H3 0.64 -0.87 2.83; H4 -0.31 0.50 3.53; N5 -1.18 -0.38 1.80; C6 -2.23 -0.91 2.44; C7 -2.06 -1.40 3.85; H8 -2.62 -2.34 3.99; H9 -1.01 -1.59 4.09; H10 -2.46 -0.66 4.57; N11 -3.46 -0.96 1.85; C12 -4.54 -1.57 2.67; H13 -5.49 -1.38 2.17; H14 -4.58 -1.12 3.67; H15 -4.40 -2.66 2.74; Si16 -4.19 1.07 1.17; I17 -4.40 2.01 3.54; Si(s) -0.83 -0.46 -0.02; Si(s) -4.02 -1.38 -0.15; Si(s) -2.98 2.50 -0.23; Ni(s) -5.67 0.28 -0.23; Si(s) -5.86 2.52 -0.31"}}, "notes_on_the_results": {"doubts": ["The top moves an atom of the slab by 0.95 Å, so it doesn't simply lie on the face as that was cut."]}, "run_times": ["a search for a fragment's poses with the learned potential PET-MAD (107 atoms): 1,200 s on 16 vCPUs (Intel Xeon).", "a search for a step's saddles with the learned potential PET-MAD (107 atoms): 1,149 s on 16 vCPUs (AMD EPYC).", "rev-vdW-DF2 search for a saddle and its ends in our DFT code, with the learned potential PET-MAD choosing the steps, 2 runs (107 atoms): 714 to 1,340 s each on 16 vCPUs (AMD EPYC).", "rev-vdW-DF2 relaxation of a slab in our DFT code (90 atoms): 40 s on 16 vCPUs (AMD EPYC).", "rev-vdW-DF2 single point on a slab in our DFT code, with a search for lower electronic states, 3 runs (90 to 107 atoms): 27 to 255 s each on 16 vCPUs (AMD EPYC).", "r²SCAN+rVV10 single point on a slab in our DFT code, with a search for lower electronic states, 2 runs (90 to 107 atoms): 126 to 567 s each on 16 vCPUs (AMD EPYC, Intel Xeon).", "optB88-vdW single point on a slab in our DFT code, with a search for lower electronic states, 2 runs (90 to 107 atoms): 44 to 62 s each on 16 vCPUs (AMD EPYC).", "RPBE single point on a slab in our DFT code, with a search for lower electronic states, 2 runs (90 to 107 atoms): 29 to 48 s each on 16 vCPUs (AMD EPYC, Intel Xeon).", "searches for saddles and their ends with a learned potential, and not DFT (107 atoms): 24 s on one shared H100.", "rev-vdW-DF2 force constants of an adsorbate by finite differences in our DFT code, 3 runs (107 atoms): 474 to 1,586 s each on 16 vCPUs (AMD EPYC, Intel Xeon)."]}